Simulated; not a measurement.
{"material": "amorphous Si₆₃C₂₈N₉ at 2.342 g/cm³", "family": "covalent amorphous films", "design": {"base": "Si", "second": "N", "second_percent": 9, "third": "C", "third_percent": 28, "fourth": null, "fourth_percent": 0, "packing": 92}, "nominal_atomic_percent": {"C": 28.0, "N": 9.0, "Si": 63.0}, "method": "One cell of this glass, which learned potentials quenched from the melt and DFT then relaxed. One cell's values scatter about the glass's. Springs hindered gas molecules from forming while it was hot, and where there is Si they also hinder any O from bonding to C or H. The density is an input. So fast a quench leaves far more dangling bonds than a real film has, and the composition may really crystallise or unmix. VASP then calculated the cells in r²SCAN+rVV10 at one k-point, without spin. A cell counts as relaxed if no force is over 0.15 eV/Å. A learned potential proposes how the ions follow a strain or a field, and directions in which it slides are pinned. That can leave one cell's modulus a fifth too high. The moduli are Voigt's averages, an upper bound. Neighbours are counted within 0.4 Å of the sum of their covalent radii but not across four-membered rings, and their means are over the atoms other than hydrogen. The mean bond length averages each kind of bond's median, and leaves out bonds to hydrogen. The formation energy is from the elements' crystals and molecules, whose runs had their own cutoff and k-meshes, with no correction. The electrons' responses are plain r²SCAN's. The spectrum is of independent electrons on a finer mesh, with the empty bands raised by HSE06's shift. The index is at 633 nm, from ε∞ in a finite field, with that spectrum's dispersion. A defect's absorption can pull a cell's index below √ε∞.", "check_against_measurements": {"summary": "Against measurements on deposited films, at their measured densities, this method's mean error, and its root-mean-square error in a change, were: Young's modulus 15% high and 31% (9 cases, and 4 with no value); index 31% high and 76% (10 cases, and 7 with no value); dielectric constant κ 4% low and 23% (13 cases, and 1 with no value). Over amorphous materials of all sorts, they were 1% high and 2% for 50 bond lengths, and 1% high and 13% for 53 coordination numbers. The index did no better than predicting no change. No formation energy or thermal conductivity was compared.", "properties": {"Young's modulus": {"bar": "missed, with an error in a change of 31%, against a bar of 22% and 143% for predicting no change", "least_change_taken_as_resolved": "37%"}, "dielectric constant κ": {"bar": "missed, with an error in a change of 23%, against a bar of 15% and 40% for predicting no change", "least_change_taken_as_resolved": "27%"}, "mean bond length": {"bar": "missed, with an error in a change of 2.7% among films, against a bar of 2% and 22% for predicting no change", "least_change_taken_as_resolved": "4%"}, "mean coordination number": {"bar": "missed, with an error in a change of 13% (15% among films), against a bar of 10% and 69% for predicting no change", "least_change_taken_as_resolved": "17%"}}, "failed": {"refractive index": "an error in a change of 76%, against a bar of 3.5% and 18% for predicting no change"}}, "atoms_in_the_cell": {"C": 28, "N": 10, "Si": 64}, "density_g_per_cm3": 2.342, "youngs_modulus_gpa": 148.693, "mean_coordination": 3.725, "mean_bond_length_angstrom": 2.039, "formation_energy_ev_per_atom": 0.121, "pressure_gpa": -7.411, "bulk_modulus_gpa": 73.912, "shear_modulus_gpa": 63.833, "hse06_gap_between_levels_at_gamma_ev": 0.586, "failures": ["It gave no response to a field. Its gap in r²SCAN is under 0.25 eV, which is too narrow for a finite field."], "structure_from_the_learned_potential": {"cubic_cell_side_angstrom": 11.726, "positions_angstrom": {"C": [[7.971, 4.514, 0.148], [3.075, 5.017, 3.404], [4.463, 8.879, 0.7], [1.302, 5.796, 5.73], [6.596, 2.807, 6.631], [0.042, 2.761, 11.586], [11.001, 10.211, 0.684], [2.518, 4.239, 10.732], [2.642, 1.343, 10.424], [7.761, 4.311, 3.592], [11.009, 6.891, 8.15], [3.555, 3.827, 7.802], [3.311, 7.66, 3.382], [3.017, 2.518, 1.688], [9.542, 9.627, 8.728], [5.313, 1.657, 8.827], [11.517, 7.732, 1.385], [2.462, 7.378, 11.688], [6.716, 4.187, 9.429], [6.242, 6.417, 7.44], [5.171, 6.015, 10.81], [10.047, 5.411, 2.498], [5.259, 2.687, 0.005], [9.855, 4.129, 8.959], [11.368, 0.045, 10.253], [5.052, 11.32, 11.034], [8.236, 6.819, 9.819], [2.47, 6.617, 8.87]], "N": [[0.777, 2.381, 8.799], [0.233, 8.642, 10.233], [0.884, 3.216, 3.826], [7.068, 7.42, 0.712], [3.983, 9.001, 9.358], [0.991, 4.68, 8.224], [11.284, 3.284, 6.347], [1.013, 4.87, 1.505], [2.194, 10.278, 11.084], [0.191, 5.869, 10.762]], "Si": [[11.403, 1.952, 3.469], [4.828, 10.531, 9.211], [11.628, 7.055, 6.324], [10.059, 2.285, 5.524], [1.976, 3.822, 2.56], [5.918, 1.245, 10.595], [0.458, 10.23, 10.912], [5.553, 3.417, 8.135], [7.646, 9.089, 0.58], [2.807, 0.618, 2.064], [8.651, 8.642, 10.104], [5.339, 7.155, 0.595], [0.681, 1.584, 10.313], [4.749, 6.835, 6.467], [11.351, 3.517, 8.095], [8.834, 9.806, 6.885], [3.148, 11.661, 11.498], [4.352, 8.438, 4.712], [3.334, 2.763, 11.532], [0.653, 6.119, 9.106], [8.888, 5.843, 3.747], [6.393, 1.207, 7.362], [4.399, 6.152, 2.608], [4.754, 10.815, 5.186], [4.251, 4.55, 4.82], [1.129, 9.08, 6.926], [9.956, 11.529, 8.985], [10.273, 0.163, 0.138], [3.267, 8.897, 10.955], [9.267, 7.408, 5.564], [3.191, 8.107, 8.053], [8.362, 1.051, 10.409], [3.101, 2.982, 6.152], [11.212, 8.677, 8.649], [10.63, 2.268, 1.218], [8.303, 6.374, 11.67], [5.595, 10.36, 0.866], [1.895, 6.36, 3.979], [7.898, 5.863, 6.751], [0.023, 6.091, 2.311], [2.123, 3.525, 9.014], [0.976, 3.84, 5.468], [8.928, 4.054, 1.822], [3.262, 5.987, 10.551], [6.507, 6.081, 9.249], [5.004, 0.078, 2.821], [3.64, 0.776, 8.754], [8.483, 3.522, 10.015], [0.63, 7.399, 11.45], [5.933, 4.37, 3.249], [6.41, 10.582, 7.093], [0.939, 11.205, 5.86], [7.917, 3.634, 5.583], [2.873, 8.396, 1.673], [10.346, 0.09, 6.603], [0.81, 4.409, 11.585], [0.509, 9.475, 1.951], [9.962, 8.619, 0.649], [3.021, 0.591, 6.404], [0.883, 11.493, 3.448], [2.516, 5.463, 7.328], [6.139, 4.294, 11.192], [4.964, 2.497, 1.928], [9.427, 5.882, 8.58]]}}, "structure_relaxed_by_dft": {"cubic_cell_side_angstrom": 11.726, "positions_angstrom": {"C": [[8.028, 4.532, 0.127], [3.101, 4.981, 3.401], [4.468, 8.889, 0.672], [1.315, 5.805, 5.738], [6.573, 2.816, 6.597], [0.058, 2.75, 11.607], [10.997, 10.231, 0.72], [2.519, 4.242, 10.738], [2.653, 1.339, 10.407], [7.784, 4.349, 3.577], [10.991, 6.876, 8.145], [3.563, 3.829, 7.829], [3.316, 7.653, 3.361], [3.028, 2.503, 1.685], [9.528, 9.611, 8.726], [5.333, 1.649, 8.82], [11.572, 7.771, 1.45], [2.462, 7.381, 11.676], [6.739, 4.179, 9.412], [6.226, 6.386, 7.392], [5.167, 6.018, 10.78], [10.054, 5.459, 2.481], [5.273, 2.703, 0.003], [9.874, 4.118, 8.967], [11.354, 0.044, 10.26], [5.059, 11.32, 11.03], [8.181, 6.81, 9.764], [2.441, 6.61, 8.871]], "N": [[0.786, 2.361, 8.798], [0.164, 8.63, 10.271], [0.908, 3.208, 3.845], [7.076, 7.417, 0.727], [3.977, 8.989, 9.325], [0.984, 4.667, 8.238], [11.28, 3.294, 6.346], [1.037, 4.866, 1.521], [2.177, 10.269, 11.054], [0.176, 5.861, 10.79]], "Si": [[11.418, 1.955, 3.475], [4.825, 10.53, 9.204], [11.628, 7.055, 6.326], [10.048, 2.306, 5.521], [1.984, 3.798, 2.563], [5.936, 1.252, 10.592], [0.431, 10.232, 10.919], [5.546, 3.416, 8.141], [7.691, 9.077, 0.631], [2.825, 0.601, 2.062], [8.598, 8.621, 10.066], [5.339, 7.163, 0.558], [0.683, 1.581, 10.324], [4.736, 6.709, 6.41], [11.349, 3.499, 8.101], [8.845, 9.792, 6.861], [3.154, 11.643, 11.476], [4.228, 8.429, 4.784], [3.341, 2.764, 11.521], [0.617, 6.101, 9.124], [8.855, 5.946, 3.673], [6.423, 1.215, 7.353], [4.392, 6.117, 2.567], [4.746, 10.865, 5.214], [4.245, 4.514, 4.833], [1.098, 9.096, 6.96], [9.94, 11.533, 8.993], [10.263, 0.193, 0.16], [3.263, 8.893, 10.936], [9.273, 7.442, 5.545], [3.115, 8.111, 8.049], [8.368, 1.062, 10.441], [3.09, 2.981, 6.185], [11.187, 8.65, 8.669], [10.639, 2.264, 1.249], [8.278, 6.393, 11.607], [5.623, 10.351, 0.853], [1.925, 6.326, 3.986], [7.908, 5.858, 6.719], [0.051, 6.09, 2.323], [2.13, 3.51, 9.035], [0.982, 3.843, 5.485], [8.947, 4.051, 1.822], [3.256, 5.984, 10.537], [6.488, 6.064, 9.205], [5.043, 0.098, 2.8], [3.654, 0.782, 8.76], [8.507, 3.535, 10.032], [0.624, 7.391, 11.472], [5.946, 4.417, 3.268], [6.44, 10.605, 7.089], [0.929, 11.204, 5.863], [7.922, 3.663, 5.554], [2.878, 8.409, 1.65], [10.337, 0.105, 6.609], [0.821, 4.396, 11.599], [0.583, 9.517, 1.948], [9.993, 8.621, 0.8], [2.979, 0.602, 6.443], [0.898, 11.49, 3.449], [2.486, 5.437, 7.352], [6.15, 4.306, 11.164], [4.969, 2.521, 1.93], [9.404, 5.854, 8.539]]}}, "run_times": ["melt and quenches on learned NEPs in LAMMPS, and an anneal on PET-MAD-S 1.6, 6 runs (98 to 102 atoms): 4,194 to 4,404 s each on 4 vCPUs (AMD EPYC).", "r²SCAN+rVV10 relaxation in VASP, 6 runs (98 to 102 atoms): 348 to 1,273 s each on 16 vCPUs (AMD EPYC).", "r²SCAN response to a field in VASP, 2 runs (98 atoms): 969 to 2,167 s each on 16 vCPUs (AMD EPYC, Intel Xeon).", "r²SCAN+rVV10 force constants in VASP, 2 runs (98 atoms): 649 to 733 s each on 16 vCPUs (AMD EPYC).", "r²SCAN+rVV10 elastic constants in VASP, 6 runs (98 to 102 atoms): 744 to 1,563 s each on 16 vCPUs (AMD EPYC, Intel Xeon).", "HSE06 levels in VASP, 4 runs (98 to 102 atoms): 95 to 789 s each on 16 vCPUs (AMD EPYC, Intel Xeon).", "r²SCAN optical spectrum in VASP, 4 runs (98 to 102 atoms): 480 to 633 s each on 16 vCPUs (AMD EPYC, Intel Xeon).", "r²SCAN response to a field in VASP, with no result, 2 runs: 80 to 107 s each on 16 vCPUs (AMD EPYC)."]}